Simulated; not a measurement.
{"material": "amorphous SiO₂/largely crystalline HfO₂ with an oxide layer of 75% Y and 25% P", "family": "dipole layers between amorphous silica and largely crystalline hafnia", "design": {"dopant": "P", "codopant": "Y", "share": 75}, "added_cations_1e14_per_cm2": {"P": 1.81, "Y": 5.44}, "method": "Learned potentials made this structure. NEP89 quenched the two films, and PET-MAD relaxed them, and then, with every mass set to 25 u, melted the middle of the stack at 5000 K, held it at 3200 K for 4.5 ps, cooled it to 1400 K in 9 ps and then to 100 K, and relaxed it. r²SCAN at 500 eV (PAW, Γ point, dipole correction) then relaxed it for up to 12 steps, towards 0.12 eV/Å. Atoms tagged 0 stayed where the potentials put them, and those tagged 2 moved as one body. The undoped stacks' and crystalline oxides' values were calculated beforehand in the DFT code, with the same PAW files. A threshold shift is the vacuum step of a blank, which is the same stack with a layer of HfO₂, less this stack's. In trials with P alone, no chain of bonds joined the silica to the hafnia in 3 of 16 cells. The shift of such a cell is that of two separate faces with the oxide between them, and not of a bonded gate stack.", "check_against_measurements": "This method missed its check: for six elements, differences between mean shifts were 0.32 V off, where 0.25 was allowed and predicting no change gives 0.44. That supports a large change's direction, and not its size. The other quantities are unchecked. No measured shift was compared for P. Measured with Y alone, in other stacks: −0.14 V for 0.1 nm of its oxide, and −0.22 V for 0.7 nm (Zheng et al., IEEE Transactions on Electron Devices, 2022).", "limits": "There is no silicon channel, gate metal or fixed charge, and the layer was put at the interface by hand. The potentials have no explicit long-range electrostatics. PET-MAD's energies favour large dipoles more than r²SCAN's do, so it probably exaggerates differences between layers. The slab's free faces can set its gap. The melt's height is fixed by an assumed volume for each oxide, which the added thickness mostly repeats.", "note": "This is one small glass. Its step scatters from glass to glass by 0.6 to 1.2 V, depending on the layer, so only the mean of many is a prediction. A state's shares are as the DFT code divides it among the atoms, and another division would give other shares.", "zero_of_the_shifts": "The blank only adds HfO₂ to HfO₂, which should shift nothing, yet its vacuum step lies 0.26 ± 0.05 V from that of the stack with no layer, for an unknown cause. So the zero of these shifts is unsure by about that much, and those from the blank were mostly more negative than the measured ones.", "threshold_shift_of_all_cells_V": {"mean": -0.339, "standard_error": 0.076, "cells": 128, "mean_from_the_stack_with_no_layer": -0.074}, "r2SCAN": {"vacuum_step_hafnia_less_silica_eV": -2.023, "slab_gap_eV": 3.703, "highest_filled_state_shares": {"O": 0.95, "Si": 0.04, "Hf": 0.0, "Y": 0.01, "P": 0.0}, "lowest_empty_state_shares": {"O": 0.39, "Si": 0.0, "Hf": 0.61, "Y": 0.0, "P": 0.0}, "threshold_shift_V": 0.397, "largest_force_left_eV_per_angstrom": 0.093, "dopants": {"P": {"effective_coordination_number": 3.96, "oxygen_bond_angstrom": 1.538, "share_of_its_oxygens_on_Si": 0.12, "share_of_its_oxygens_on_Hf": 0.38}, "Y": {"effective_coordination_number": 5.38, "oxygen_bond_angstrom": 2.247, "share_of_its_oxygens_on_Si": 0.37, "share_of_its_oxygens_on_Hf": 0.52}}, "Si_O_Si_bridges": 44, "oxygens_on_one_Si": 9, "O_O_bonds": 0}, "structure_from_the_learned_potentials": {"cell_angstrom": [10.5, 10.5, 30.0], "elements": "O O O Si O Si Si Si O O O O O O Si O Si Si O O O O O O Si O Si O O Si Si Si O Si O O O Si Si O O O O O O O O Si O O O Si O Si O O O O O O Si O Si O Si O Si O Si O Si O O O O O O O Hf O O O O O O Hf Hf Hf O Hf O Hf O O Hf O O O O O O O O O O Hf O O Hf O O O O Hf O Hf Hf O O O O Hf O Hf O O Hf O O O Hf Hf O O Hf Hf Hf Hf O Hf Hf O O Hf Y O O O O O O Y Y P Y O O O O O Y O Y P O O", "tags": "1010001111111110011110001100010101011111001110111010111000000010011100001121121121221222111112221212112112221122111122222121122111112122222122211111111111111111111111", "positions_angstrom": [[5.421, 7.847, 11.648], [4.009, 0.845, 5.959], [2.043, 1.624, 12.33], [4.506, 9.771, 6.074], [3.148, 3.468, 6.426], [2.521, 4.906, 7.023], [3.378, 5.011, 9.977], [9.282, 2.921, 9.508], [3.742, 9.871, 11.948], [10.041, 6.22, 11.193], [10.406, 0.378, 11.476], [8.352, 9.187, 15.136], [2.15, 5.741, 10.694], [8.52, 7.869, 12.648], [6.202, 1.282, 13.395], [4.399, 2.02, 8.319], [7.486, 9.611, 6.265], [3.626, 2.002, 9.765], [4.373, 1.38, 13.487], [2.338, 0.996, 10.031], [6.244, 10.295, 12.59], [7.993, 0.663, 6.124], [10.472, 0.589, 6.508], [8.596, 8.468, 5.851], [5.282, 9.461, 11.554], [7.386, 6.342, 10.729], [9.773, 7.464, 6.407], [3.448, 8.718, 5.363], [9.188, 4.302, 8.536], [3.54, 0.993, 12.14], [3.411, 1.947, 7.021], [8.697, 7.178, 11.238], [0.634, 7.739, 5.517], [1.016, 1.384, 10.985], [2.069, 1.305, 7.68], [0.55, 9.408, 13.919], [1.514, 7.159, 12.732], [9.127, 7.857, 15.603], [1.074, 6.79, 11.221], [8.246, 2.929, 10.772], [2.666, 6.396, 6.315], [0.243, 10.16, 8.904], [9.003, 8.452, 10.199], [3.111, 3.455, 10.203], [2.167, 2.472, 16.207], [9.349, 5.873, 6.334], [5.745, 9.812, 10.023], [1.1, 7.95, 14.077], [1.095, 8.063, 10.212], [8.902, 1.745, 8.402], [4.567, 1.579, 10.993], [9.834, 4.478, 7.048], [4.81, 5.504, 10.557], [7.947, 2.857, 12.39], [0.265, 2.63, 10.17], [1.863, 9.152, 7.203], [10.144, 7.732, 7.984], [6.03, 9.548, 5.492], [9.42, 3.087, 6.242], [0.948, 4.583, 7.197], [9.185, 1.55, 6.802], [3.348, 5.159, 8.38], [5.832, 6.754, 10.499], [7.209, 9.273, 7.828], [2.166, 7.961, 6.088], [8.782, 3.946, 13.208], [10.36, 8.634, 9.323], [8.072, 1.362, 13.131], [1.078, 0.036, 7.564], [4.611, 9.432, 7.672], [5.838, 8.989, 8.626], [5.655, 7.423, 9.015], [2.807, 0.554, 19.787], [0.578, 6.316, 18.961], [1.706, 4.348, 24.585], [6.185, 2.598, 19.036], [8.408, 6.11, 18.612], [4.145, 0.838, 24.635], [9.211, 0.574, 18.503], [8.468, 4.391, 20.692], [1.741, 2.601, 22.628], [3.686, 2.857, 19.941], [1.705, 0.847, 24.581], [6.958, 7.842, 24.586], [0.197, 9.644, 19.055], [5.583, 4.342, 23.112], [0.334, 4.344, 23.109], [8.251, 6.091, 24.209], [0.938, 4.327, 20.825], [7.52, 2.531, 20.557], [8.068, 9.253, 18.652], [1.846, 6.312, 20.461], [2.403, 7.783, 15.094], [4.148, 4.34, 24.636], [5.582, 0.84, 23.113], [9.395, 0.843, 24.637], [2.956, 8.134, 20.183], [1.743, 9.592, 22.627], [9.787, 8.005, 17.046], [9.398, 4.342, 24.635], [8.049, 6.613, 15.598], [0.516, 7.856, 20.993], [9.714, 2.595, 22.819], [5.403, 9.605, 19.043], [5.403, 4.462, 17.245], [8.249, 9.59, 24.211], [9.719, 9.596, 22.822], [4.466, 2.59, 22.822], [7.038, 9.471, 20.447], [5.983, 6.059, 19.11], [6.993, 6.093, 22.626], [9.717, 6.093, 22.816], [7.945, 4.211, 16.453], [4.866, 4.312, 19.213], [5.761, 7.797, 20.928], [6.921, 5.887, 17.183], [8.248, 2.592, 24.212], [4.467, 9.589, 22.819], [6.994, 9.587, 22.628], [6.957, 4.344, 24.582], [1.707, 7.841, 24.579], [4.676, 1.032, 19.285], [1.744, 6.089, 22.623], [9.666, 7.864, 19.025], [3.474, 5.752, 19.425], [4.468, 6.09, 22.819], [0.332, 0.846, 23.112], [5.827, 0.835, 20.984], [0.613, 0.935, 21.03], [5.881, 4.358, 20.996], [1.583, 9.624, 20.494], [1.806, 2.462, 20.474], [9.399, 7.84, 24.632], [8.301, 0.609, 20.451], [0.334, 7.842, 23.107], [5.586, 7.84, 23.112], [2.998, 6.09, 24.208], [2.997, 2.592, 24.211], [4.147, 7.84, 24.636], [7.337, 6.059, 20.61], [2.999, 9.589, 24.21], [6.991, 2.591, 22.629], [6.954, 0.841, 24.582], [4.63, 7.667, 18.984], [9.37, 4.88, 14.973], [6.185, 1.106, 15.034], [8.955, 2.506, 19.059], [0.042, 1.352, 17.06], [3.279, 7.901, 17.434], [6.324, 2.823, 12.737], [4.416, 9.276, 15.591], [6.582, 9.638, 16.479], [9.905, 4.434, 18.9], [3.073, 8.717, 16.164], [9.161, 9.919, 12.954], [0.129, 3.873, 16.609], [5.95, 7.652, 17.239], [4.768, 1.23, 17.31], [8.358, 7.806, 20.689], [10.342, 7.052, 14.738], [3.589, 0.963, 15.533], [7.746, 0.826, 17.229], [6.602, 2.545, 16.72], [0.911, 2.597, 17.026], [2.223, 9.951, 16.387], [1.234, 2.925, 18.547]]}, "structure_after_r2SCAN": {"cell_angstrom": [10.5, 10.5, 30.0], "elements": "O O O Si O Si Si Si O O O O O O Si O Si Si O O O O O O Si O Si O O Si Si Si O Si O O O Si Si O O O O O O O O Si O O O Si O Si O O O O O O Si O Si O Si O Si O Si O Si O O O O O O O Hf O O O O O O Hf Hf Hf O Hf O Hf O O Hf O O O O O O O O O O Hf O O Hf O O O O Hf O Hf Hf O O O O Hf O Hf O O Hf O O O Hf Hf O O Hf Hf Hf Hf O Hf Hf O O Hf Y O O O O O O Y Y P Y O O O O O Y O Y P O O", "tags": "1010001111111110011110001100010101011111001110111010111000000010011100001121121121221222111112221212112112221122111122222121122111112122222122211111111111111111111111", "positions_angstrom": [[5.433, 7.844, 11.651], [4.009, 0.845, 5.959], [2.099, 1.667, 12.317], [4.506, 9.771, 6.074], [3.148, 3.468, 6.426], [2.521, 4.906, 7.023], [3.412, 5.007, 9.972], [9.306, 2.922, 9.494], [3.768, 9.88, 11.963], [10.086, 6.238, 11.226], [10.476, 0.395, 11.464], [8.558, 9.238, 15.148], [2.178, 5.731, 10.68], [8.602, 7.883, 12.683], [6.276, 1.278, 13.364], [4.399, 2.02, 8.319], [7.486, 9.611, 6.265], [3.664, 2.006, 9.77], [4.448, 1.378, 13.482], [2.379, 0.996, 10.024], [6.279, 10.282, 12.587], [7.993, 0.663, 6.124], [10.472, 0.589, 6.508], [8.596, 8.468, 5.851], [5.304, 9.457, 11.556], [7.414, 6.371, 10.762], [9.773, 7.464, 6.407], [3.448, 8.718, 5.363], [9.188, 4.302, 8.536], [3.585, 1.004, 12.146], [3.411, 1.947, 7.021], [8.737, 7.194, 11.265], [0.634, 7.739, 5.517], [1.073, 1.412, 10.971], [2.069, 1.305, 7.68], [0.709, 9.43, 13.893], [1.641, 7.183, 12.691], [9.366, 7.917, 15.598], [1.123, 6.8, 11.203], [8.295, 2.958, 10.776], [2.666, 6.396, 6.315], [0.243, 10.16, 8.904], [9.031, 8.458, 10.219], [3.154, 3.455, 10.219], [2.41, 2.565, 16.191], [9.349, 5.873, 6.334], [5.754, 9.809, 10.024], [1.29, 7.981, 14.044], [1.12, 8.062, 10.187], [8.902, 1.745, 8.402], [4.61, 1.576, 10.993], [9.834, 4.478, 7.048], [4.847, 5.497, 10.548], [8.003, 2.862, 12.385], [0.298, 2.636, 10.144], [1.863, 9.152, 7.203], [10.144, 7.732, 7.984], [6.03, 9.548, 5.492], [9.42, 3.087, 6.242], [0.948, 4.583, 7.197], [9.185, 1.55, 6.802], [3.348, 5.159, 8.38], [5.857, 6.759, 10.499], [7.209, 9.273, 7.828], [2.166, 7.961, 6.088], [8.839, 3.92, 13.253], [10.371, 8.635, 9.316], [8.125, 1.347, 13.082], [1.078, 0.036, 7.564], [4.611, 9.432, 7.672], [5.838, 8.989, 8.626], [5.655, 7.423, 9.015], [3.073, 0.672, 19.8], [0.833, 6.424, 18.96], [2.025, 4.463, 24.577], [6.448, 2.7, 19.015], [8.66, 6.224, 18.599], [4.464, 0.954, 24.627], [9.443, 0.682, 18.464], [8.748, 4.505, 20.668], [2.06, 2.716, 22.62], [3.96, 2.963, 19.965], [2.024, 0.963, 24.573], [7.276, 7.957, 24.578], [0.438, 9.763, 19.05], [5.901, 4.457, 23.104], [0.653, 4.46, 23.101], [8.57, 6.206, 24.201], [1.208, 4.438, 20.817], [7.788, 2.645, 20.532], [8.316, 9.347, 18.63], [2.103, 6.425, 20.444], [2.614, 7.83, 15.044], [4.466, 4.456, 24.628], [5.901, 0.955, 23.104], [9.714, 0.959, 24.629], [3.202, 8.253, 20.132], [2.062, 9.708, 22.619], [10.052, 8.108, 17.024], [9.717, 4.458, 24.627], [8.292, 6.674, 15.619], [0.795, 7.975, 20.992], [10.033, 2.711, 22.811], [5.653, 9.702, 19.05], [5.639, 4.553, 17.252], [8.568, 9.706, 24.203], [10.038, 9.711, 22.814], [4.785, 2.706, 22.814], [7.312, 9.576, 20.428], [6.242, 6.154, 19.106], [7.311, 6.208, 22.618], [10.036, 6.208, 22.808], [8.178, 4.28, 16.47], [5.128, 4.412, 19.219], [6.043, 7.896, 20.923], [7.156, 5.974, 17.18], [8.567, 2.708, 24.204], [4.786, 9.705, 22.811], [7.312, 9.702, 22.62], [7.276, 4.46, 24.574], [2.026, 7.957, 24.571], [4.94, 1.134, 19.293], [2.062, 6.205, 22.615], [9.925, 7.977, 18.996], [3.744, 5.854, 19.457], [4.786, 6.206, 22.811], [0.65, 0.961, 23.104], [6.111, 0.95, 20.981], [0.885, 1.053, 21.026], [6.175, 4.457, 20.989], [1.833, 9.742, 20.474], [2.078, 2.575, 20.462], [9.718, 7.956, 24.624], [8.563, 0.714, 20.418], [0.653, 7.957, 23.099], [5.904, 7.955, 23.104], [3.317, 6.205, 24.2], [3.316, 2.707, 24.202], [4.466, 7.955, 24.628], [7.612, 6.177, 20.591], [3.318, 9.704, 24.202], [7.31, 2.706, 22.621], [7.273, 0.956, 24.574], [4.878, 7.761, 18.965], [9.558, 4.911, 14.938], [6.295, 1.144, 15.017], [9.227, 2.609, 19.048], [0.293, 1.45, 17.042], [3.521, 7.916, 17.391], [6.385, 2.828, 12.729], [4.623, 9.312, 15.568], [6.799, 9.72, 16.454], [10.157, 4.545, 18.87], [3.288, 8.742, 16.13], [9.287, 9.931, 12.954], [0.366, 3.961, 16.594], [6.192, 7.744, 17.24], [4.985, 1.319, 17.323], [8.636, 7.918, 20.679], [10.556, 7.081, 14.739], [3.799, 1.006, 15.56], [7.952, 0.935, 17.22], [6.79, 2.632, 16.672], [1.159, 2.696, 17.012], [2.435, 9.973, 16.379], [1.494, 3.023, 18.529]]}, "run_times": ["melt and quench of 2 cells with the learned potential PET-MAD, 64 runs (166 atoms): 2,109 to 5,119 s each on 4 vCPUs (AMD EPYC, Intel Xeon).", "r²SCAN relaxation, 128 runs (166 atoms): 110 to 1,414 s each on 16 vCPUs (AMD EPYC, Intel Xeon).", "HSE06 single point, 4 runs (166 atoms): 738 to 1,141 s each on 16 vCPUs (Intel Xeon)."]}